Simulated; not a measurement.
{"formula": "Mn2O3F", "space_group": "Amm2", "property": "effective masses", "method": {"name": "r²SCAN+U without spin–orbit coupling or phonons, as the bare bands' conductivity masses, averaged over each edge's carriers at 300 K", "program": "The DFT code and BoltzTraP2 26.3.1", "known_error": "We have no test on magnets, whose masses depend strongly on the functional and the U."}, "notes": ["A carrier's mass is the harmonic mean over directions.", "The distance to the next band is the least at one k-point, among the states within 0.1 eV of the edge.", "The moments are held in their order, which a real crystal may have lost at 300 K. Another order, even of nearly the same energy, can halve or double a heavy mass.", "Values are capped at 50 mₑ. A heavier mass is only rough, and the interpolation's noise can make it far too light.", "These masses can depend strongly on the U, and with the same U two codes differed by a quarter in one of our tests. Real carriers in such a crystal may hop as small polarons, which are left out.", "The remaining notes are on the crystal's structure and ground state.", "In our tests on oxides, the gap in r²SCAN with a U missed measured ones by 0.5 eV on average, and was about as often too wide as too narrow.", "r²SCAN+U can choose the wrong magnetic order, or give one to a crystal that really has none."], "caution": "Some of these results are doubtful; see the notes after them.", "values": {"electron_mass_mₑ": 1.2, "electron_masses_by_direction_mₑ": {"along c": 0.47, "along a": 2.8, "along b": "over 50"}, "electron_density_of_states_mass_mₑ": 3.0, "effective_density_of_conduction_states_at_300_K_per_cm3": 1.3e+20, "distance_to_the_next_conduction_band_of_its_spin_eV": 0.51, "hole_mass_mₑ": 1.2, "hole_masses_by_direction_mₑ": {"along c": 0.86, "along a": 1.4, "along b": 1.6}, "hole_density_of_states_mass_mₑ": 1.2, "effective_density_of_valence_states_at_300_K_per_cm3": 3.4e+19, "distance_to_the_next_valence_band_of_its_spin_eV": 0.62}, "structure": {"cell": {"a": 2.887, "b": 6.184, "c": 6.99}, "sites": [["Mn", "2a", 0, 0, 0], ["Mn", "2b", 0.5, 0, 0.4695], ["O", "2a", 0, 0, 0.3043], ["O", "4e", 0.5, 0.1989, 0.9854], ["F", "2a", 0, 0, 0.6619]], "relaxed_in": "r²SCAN+U (U = 1.7 eV on Mn)", "starting_structure": "a calculated one from the Materials Project"}, "ground_state": {"method": "r²SCAN+U", "program": "dft", "energy_above_hull_meV_per_atom": 34, "magnetic_order": "antiferromagnetic"}, "notes_on_the_results": {"notes": ["Electrons: 0.47 mₑ along c, 2.81 along a and 130 along b, with a harmonic mean of 1.21. Their density-of-states mass, with all bands and valleys, is 2.96 mₑ. At the edge's own wavevector, the next band of its spin lies 1.11 eV higher. Among the states within 0.1 eV of the edge, that vertical distance falls to about 0.51 eV.", "The gap of these bands, 0.64 eV, is well under HSE06's, 1.71, but HSE06 can overstate the gaps of such compounds, so either may be the nearer.", "The magnetic cell is twice as large as the crystal's primitive cell. That folds the bands, so the next band can be the same one, brought from another wavevector."]}, "run_times": {"this_property": ["r²SCAN+U single point with band energies, 6 runs (12 atoms, 320 k-points, spin-polarised): from 16 s (bands at 84 k-points) to 41 s (bands at 320 k-points) on 16 vCPUs, summing to 2.4 min.", "BoltzTraP2, band interpolation and Boltzmann transport (12 atoms, 4 bands, 737 irreducible k-points): 43 s on 4 vCPUs (AMD EPYC).", "Together these used 40 vCPU-minutes."]}}